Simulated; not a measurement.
{"film": "amorphous In–Ga–Zn oxide (In:Ga:Zn = 3:1:1)", "defect": "two H in an oxygen vacancy", "method": "Plane-wave PAW DFT in VASP 6.6.1, with the potentials In_d, Ga_d_GW, Zn, O and H, at 450 eV, in a periodic amorphous cell of about 72 metal atoms, made self-consistent at the one k-point (¼, ¼, ¼). Each run begins with a rough one in PBEsol, which in a charged cell gives a BRMIX warning, as it starts from neutral atoms. Every run is a single point at a structure that r²SCAN relaxed in our DFT code, in a cell that a learned potential had quenched. A defect's structure is a minimum from a search about one site. It needn't be the lowest there, nor its charge the stable one. The cell has one defect for about 100 O, and a uniform background cancels any charge. Its O are matched to the perfect film's by the least movement, which also names any vacant site, and a distance from the defect is from the nearest of that site and its H. r²SCAN and LAK are meta-GGAs, and HSE06 is a screened hybrid. A quadrupole coupling, as NMR sees it, is C_Q = eQV_zz/h, where V_zz is the largest principal value in size of the electric field gradient at the nucleus, with the atoms at rest and no spin. η is that tensor's asymmetry, from 0 to 1, and near 1 the sign of C_Q means little. Q is 2.85783 for ²H, −25.58 for ¹⁷O, 772 for ¹¹⁵In, 107 for ⁷¹Ga and 122 for ⁶⁷Zn, in mb (Pyykkö, Mol. Phys. 116, 1328, 2018), the last good to 8%. The cores are frozen, so their polarisation is left out. The atoms described are any H, any hydroxyl's O, the nearest metal to any H on metal and, where electrons are trapped, the nearby metal or pair of metals whose spheres gain most s electrons in r²SCAN. Beside an H, those must also match the metals that hold the electrons in our DFT code. If that leaves no O or no metal, the most changed one is added, which is that within 4 Å whose 1s level the defect moves most, up or down. In, Ga and Zn count as bonded to O within 2.65, 2.35 and 2.5 Å, and to H within 2.45, 2.2 and 2.25, and H to O within 1.3.", "film's_making": "The film is modelled by 8 cubic, periodic and stoichiometric cells of 168 atoms, with no surface and no hydrogen of their own. A learned potential cooled each from a melt, at 10 K/ps from 1,900 to 700 K, at no pressure. r²SCAN relaxed the cells to zero pressure, though a cube keeps a shear stress of about 1 GPa, and aged them: it put a vacancy (neutral, and +2) or a proton at each O, or a hydride beside each metal atom, relaxed, undid that and relaxed again, and kept any form that was over 0.04 eV lower with no O–O or metal–metal bond. A wider search can still find lower ones. A sputtered or ALD film isn't made so, and its structure may differ.", "known_errors": "Against PySCF's r²SCAN with all electrons in 11 small molecules, the gradients at In, Ga and Zn were on average 10 to 12% too small with the usual potentials, and 2 to 4% with semicore ones, which free the next s and p shells. With either they were about 4% too small at O, and 3% too large at H. In four cells of amorphous InGaZnO₄, semicore potentials raised In's by 10%, Ga's by 9% and Zn's by 4%. No value here is corrected for that. In five defects' cells with the usual potentials, a cutoff of 600 eV or four k-points moved an element's in r²SCAN by under 1% on average. No larger cell was tried, and no second code has repeated a film.", "lab_check": "Against seven measured couplings of Zn, Ga and O in crystalline oxides and hydroxides, r²SCAN's median miss was 20%, which misses our bar of 15%, LAK's 20% and HSE06's 18%. r²SCAN's were 20 to 26% too small at three Ga, 43% at the one Zn, and up to 17% too large at three O. With semicore potentials, which we tried afterwards, its median miss was 18%. We found none at In or H, or in a film.", "series": "Quadrupole couplings: pairs of H in oxygen vacancies in amorphous In–Ga–Zn oxide (In:Ga:Zn = 3:1:1)", "cell": {"name": "cell 3, site 136", "atoms_with_no_defect": "In42 Ga14 Zn14 O98", "side_Å": 13.0, "film's_density_g/cm³": 6.27}, "charge": "+2", "hydrogen_is": "one H on metal and a hydroxyl", "metals_about_the_vacant_site_in_the_perfect_film": "In3Ga", "atoms_within_4_Å_of_the_defect_or_described_below,_by_their_numbers_in_this_cell,_xyz_in_Å": "the vacant site: 0.08 0.38 -0.01; H 167: 0.00 0.00 0.00; H 168: 2.01 -1.27 -0.81; O 140: 1.69 -1.64 -1.68; O 124: 2.46 -0.18 0.35; Ga 50: 0.82 -0.21 1.43; In 37: -0.62 -1.45 -1.27; Ga 55: 3.18 -2.55 -2.40; In 10: 2.65 1.23 -1.18; In 39: -0.60 2.90 0.20; O 74: -0.93 -0.30 2.45; O 129: 1.55 2.83 -0.14; O 78: 1.29 1.36 2.40; O 86: -2.36 1.72 0.69; O 73: -1.64 0.10 -2.37; O 135: -2.44 -1.55 -0.10; O 115: 3.14 -4.02 -1.19; Ga 54: 4.30 -0.28 0.87; O 90: -0.28 -3.07 -0.03; O 127: 1.26 -1.78 2.34; O 76: 4.23 -2.18 1.30; In 21: -2.84 -0.24 1.47; In 3: 1.12 -4.35 -0.70; O 159: 1.38 1.44 -2.74; O 148: -1.29 2.76 -1.75; O 94: 4.90 -1.97 -2.20; O 121: 4.74 0.59 -0.77; In 12: -3.03 1.51 -1.47; Zn 61: 2.61 2.58 1.57; In 25: -0.51 1.43 -3.55; Ga 47: 2.97 -2.32 2.66; Zn 56: -0.43 1.29 3.63; O 116: 2.97 -3.03 -4.12; O 70: 3.70 0.29 -4.02; Zn 67: 4.47 -4.10 0.50", "nuclei": [{"nucleus": "²H of atom 167", "is": "an H on metal", "neighbours_(and_how_many_O_each_metal_has)": "Ga at 1.67 Å (4 O), In at 2.03 Å (5 O); nearest O at 2.50 and 2.64 Å", "C_Q_MHz": {"r²SCAN": 0.058, "LAK": 0.061, "HSE06": 0.06}, "η": {"r²SCAN": 0.29, "LAK": 0.29, "HSE06": 0.31}}, {"nucleus": "²H of atom 168", "is": "a hydroxyl's H", "neighbours_(and_how_many_O_each_metal_has)": "nearest O at 0.993 and 1.65 Å; its O has Ga at 1.88 Å (4 O), In at 2.36 Å (5 O)", "C_Q_MHz": {"r²SCAN": 0.204, "LAK": 0.202, "HSE06": 0.205}, "η": {"r²SCAN": 0.1, "LAK": 0.11, "HSE06": 0.11}}, {"nucleus": "¹⁷O of atom 140", "is": "a hydroxyl's O", "neighbours_(and_how_many_O_each_metal_has)": "Ga at 1.88 Å (4 O), In at 2.36 Å (5 O); H at 0.993 Å", "from_the_defect_Å": 0.99, "in_the_perfect_film": "Ga at 1.84 Å (4 O), In at 2.14 Å (5 O), In at 2.23 Å (6 O)", "moved_from_there_Å": 0.4, "in_the_perfect_film_in_r²SCAN": {"C_Q_MHz": 5.96, "η": 0.53}, "C_Q_MHz": {"r²SCAN": 6.08, "LAK": 5.97, "HSE06": 6.24}, "η": {"r²SCAN": 0.4, "LAK": 0.48, "HSE06": 0.39}}, {"nucleus": "⁷¹Ga of atom 50", "is": "the nearest metal to an H on metal", "neighbours": "O at 1.86, 1.90, 1.97 and 2.03 Å; H at 1.67 Å; nearest metal Zn at 2.94 Å", "from_the_defect_Å": 1.67, "in_the_perfect_film": "O at 1.85, 1.87, 1.89, 2.05 and 2.06 Å; nearest metal Zn at 2.90 Å", "moved_from_there_Å": 0.28, "in_the_perfect_film_in_r²SCAN": {"C_Q_MHz": 16.3, "η": 0.86}, "C_Q_MHz": {"r²SCAN": -7.9, "LAK": -8.1, "HSE06": -8.0}, "η": {"r²SCAN": 0.19, "LAK": 0.21, "HSE06": 0.23}}], "other_atoms_within_4_Å": {"columns": "the atom (and its neighbours), its distance from the defect in Å, C_Q in MHz in the perfect film in r²SCAN, the same here in r²SCAN, LAK and HSE06, and η here in r²SCAN", "rows": ["O 124 (InGa2) 1.65 4.72 3.72 3.48 3.89 0.25", "In 37 (5 O and 1 H, was 6 O) 2.03 -85 200 198 209 0.89", "Ga 55 (4 O) 2.35 19.4 19.4 19.4 20.2 0.39", "In 10 (5 O) 2.61 -348 -291 -288 -308 0.72", "In 39 (4 O, was 5 O) 2.62 128 235 232 248 0.62", "O 74 (In2GaZn) 2.64 1.90 1.26 1.13 1.43 0.82", "O 129 (In3Zn) 2.86 2.48 3.49 -3.32 3.67 0.98", "O 78 (InGaZn2) 2.86 -1.95 -2.44 -2.39 -2.50 0.80", "O 86 (In4) 2.87 2.89 3.40 3.20 3.56 0.87", "O 73 (In3Zn) 2.89 2.18 2.12 2.01 2.26 0.11", "O 135 (In4) 2.89 1.91 1.99 1.83 2.11 0.82", "O 115 (In2GaZn) 3.00 1.63 -1.49 -1.42 -1.55 0.69", "Ga 54 (5 O, was 4 O) 3.01 30.0 -16.0 -16.1 -16.5 0.93", "O 90 (In3) 3.01 5.03 4.50 4.07 4.80 0.33", "O 127 (InGa2) 3.20 4.92 4.94 4.59 5.17 0.55", "O 76 (InGa2Zn) 3.20 4.43 4.56 4.31 4.70 0.28", "In 21 (5 O) 3.20 185 240 237 253 0.40", "In 3 (4 O) 3.21 221 243 239 256 0.36", "O 159 (In3, was In4) 3.21 3.82 -5.58 -5.18 -5.85 0.84", "O 148 (In3Zn) 3.25 2.75 -2.93 -2.73 -3.07 0.81", "O 94 (In2Ga) 3.29 4.87 5.84 5.42 6.12 0.22", "O 121 (In3Ga, was In2Ga) 3.31 4.20 3.10 2.85 3.31 0.18", "In 12 (6 O) 3.62 -211 -144 -142 -153 0.35", "Zn 61 (4 O) 3.71 35.4 35.7 36.4 35.8 0.67", "In 25 (5 O, was 6 O) 3.75 224 216 215 225 0.88", "Ga 47 (4 O) 3.75 12.7 14.4 14.5 15.2 0.40", "Zn 56 (4 O) 3.78 -31.1 -29.8 -30.0 -31.2 0.69", "O 116 (Ga2) 3.86 -5.12 4.86 4.58 5.00 0.85", "O 70 (In2Ga) 3.95 4.42 5.20 4.84 5.43 0.55", "Zn 67 (5 O, was 4 O) 3.97 16.9 -11.6 -11.8 -12.0 0.86"]}, "run_times": ["r²SCAN ground state, with core levels and field gradients, in VASP, 2 runs (168 to 169 atoms): 531 to 680 s each on 16 vCPUs (AMD EPYC, Intel Xeon).", "LAK ground state, with core levels and field gradients, in VASP (169 atoms): 1,088 s on 16 vCPUs (AMD EPYC).", "HSE06 ground state, with core levels and field gradients, in VASP (169 atoms): 3,526 s on 16 vCPUs (AMD EPYC)."]}